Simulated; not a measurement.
{"formula": "La3CuAl2O9", "space_group": "P-3m1", "property": "relaxed structure and formation energy", "method": {"name": "r²SCAN", "program": "dft", "known_error": "On oxides and halides in our tests, it missed measured formation enthalpies by 0.07 eV per atom and volumes by 1% on average. Its competing phases and elements may have used any of our builds. Put on one zero, their energies agreed within 0.13 meV per atom in nine of ten, but about one magnetic run in fifty ended in another state."}, "notes": ["A learned potential took the relaxation's first steps, and DFT finished it. No distortion of lower symmetry was looked for, except any that an order of spins or orbitals brings, so the crystal may be unstable against one.", "The hull is built from a list of measured and predicted phases of these elements, in the same method. Most of those were relaxed by a learned potential and then loosely by DFT, which in a few left the potential's cell as it was.", "In our tests the cohesive energies of 22 transition metals missed by 0.4 eV per atom on average, and a compound carries its elements' errors in proportion.", "A label such as La1 counts that element's sites, in the structure's order.", "The formation energy is relative to double hcp La, fcc Cu, fcc Al and O₂ molecules.", "Our list of phases has no other structure of this formula, so none was compared.", "Its gap is called direct or indirect in the zone of the magnetic cell, which is twice as large as the crystal's primitive cell and folds its bands.", "r²SCAN can choose the wrong magnetic order, or give one to a crystal that really has none."], "caution": "Some of these results are doubtful; see the notes after them.", "structure": {"cell": {"a": 5.387, "c": 6.606}, "sites": [["La", "1a", 0, 0, 0], ["La", "2d", "1/3", "2/3", 0.3396], ["Cu", "1b", 0, 0, 0.5], ["Al", "2d", "1/3", "2/3", 0.8409], ["O", "3e", 0.5, 0, 0], ["O", "6i", 0.1701, 0.8299, 0.6707]], "relaxed_in": "r²SCAN", "before_relaxation": {"source": "a calculated one from the Alexandria database", "space_group": "P-3m1", "cell": {"a": 5.428, "c": 6.652}, "sites": [["La", "1a", 0, 0, 0], ["La", "2d", "1/3", "2/3", 0.3412], ["Cu", "1b", 0, 0, 0.5], ["Al", "2d", "1/3", "2/3", 0.8421], ["O", "3e", 0.5, 0, 0], ["O", "6i", 0.1707, 0.8293, 0.6719]]}}, "values": {"formation_energy_eV_per_atom": -3.122, "energy_above_hull_meV_per_atom": 45, "cohesive_energy_eV_per_atom": 6.35, "band_gap_eV": 1.06, "gap_is_direct": false, "least_direct_gap_eV": 1.23, "density_g_per_cm3": 6.78, "volume_Å3_per_atom": 11.07, "magnetic_order": "antiferromagnetic", "kind_of_order_is_decided_in_this_method": true, "net_moment_μB_per_formula_unit": 0.0, "dimensions_of_bonding": 3, "is_polar": false, "nearest_neighbours_Å": {"Al–O": 1.88, "Cu–O": 1.95, "La–O": 2.67}, "neighbours": {"La1": "12 O at 2.69 Å [LaO₁₂ cuboctahedron]", "La2": "12 O (3 at 2.67, 6 at 2.69 and 3 at 2.73 Å) [LaO₁₂ cuboctahedron]", "Cu": "6 O at 1.95 Å [CuO₆ octahedron]", "Al": "6 O (3 at 1.88 and 3 at 1.89 Å) [AlO₆ octahedron]", "O1": "2 Al at 1.88 Å (180° apart) and 4 La (2 at 2.69 and 2 at 2.73 Å)", "O2": "1 Al at 1.89 Å, 1 Cu at 1.95 Å (Al–O–Cu 179°) and 4 La (1 at 2.67 and 3 at 2.69 Å)"}, "shortest_distances_of_other_pairs_Å": {"La–Al": 3.28, "La–Cu": 3.29, "Al–Al": 3.75, "La–La": 3.76, "Cu–Al": 3.84}, "lowest_mixture_of_other_formulas": [{"formula": "LaAlO3", "space_group": "R-3c", "share_of_atoms": 0.667, "formation_energy_eV_per_atom": -3.617, "structure_is_from": "the Materials Project"}, {"formula": "LaCuO3", "space_group": "R-3c", "share_of_atoms": 0.333, "formation_energy_eV_per_atom": -2.266, "structure_is_from": "the Materials Project"}], "energy_above_that_mixture_meV_per_atom": 45}, "notes_on_the_results": {"notes": ["Through its 12 O, La1 shares faces with 6 La, 2 Cu and 6 Al, and corners with 12 La. Through its 12 O, La2 shares faces with 6 La, 3 Cu and 5 Al, and corners with 12 La. Through its 6 O, Cu shares faces with 8 La, and corners with 6 Al. Through its 6 O, Al shares faces with 8 La, and corners with 3 Cu and 3 Al (Al–O–Al 180°).", "A non-collinear magnetic order, of which none was calculated, is likely to be lower.", "Without a U, the gap in r²SCAN of a compound with moments on an open d shell can be several times too narrow."]}, "run_times": {"relaxation_and_ground_state": ["The learned potential PET-MAD, first guess at the structure, which DFT may not use (15 atoms): 18 s on 4 vCPUs (AMD EPYC).", "r²SCAN single point, 3 runs (15 atoms): from 8 s (144 k-points, light settings) to 16 s (72 k-points, spin-polarised) on 4 vCPUs (AMD EPYC), summing to 36 s.", "r²SCAN single point, 5 runs (spin-polarised): from 7 s (30 atoms, 72 k-points, light settings) to 16 s (30 atoms, 120 k-points) on 16 vCPUs (AMD EPYC), summing to 54 s.", "r²SCAN relaxation, 2 runs (spin-polarised): 11 s (15 atoms, 144 k-points, 6 steps) and 17 s (30 atoms, 36 k-points, 5 steps) on 16 vCPUs (AMD EPYC).", "r²SCAN single point with band energies, 3 runs (30 atoms, 120 k-points, spin-polarised): from 20 s (bands at 11 k-points) to 25 s (bands at 79 k-points) on 16 vCPUs (AMD EPYC), summing to 69 s.", "Together these used 44 vCPU-minutes."]}}